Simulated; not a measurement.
{"formula": "La2Pd2Te", "space_group": "P4/mbm", "property": "plasma frequency and Fermi velocity", "method": {"name": "r²SCAN+rVV10", "program": "The DFT code and BoltzTraP2 26.3.1", "known_error": "In our tests on 28 metals, its plasma frequencies missed the measured ones by 13% in the median and were mostly too high, most of all in the magnets Fe and FeSn, at 1.7 and 2.6 times the measured."}, "notes": ["BoltzTraP2 interpolated the bands from 567 irreducible k-points. The sums over the Fermi surface are at 300 K, without spin–orbit coupling. The plasma frequency is Drude's, unscreened. All electrons are taken to have one mean free path λ, which isn't calculated. Correlations that make electrons heavier are left out."], "values": {"plasma_frequency_eV": 3.0, "rms_fermi_velocity_1e5_m_per_s": 5.24, "resistivity_times_mean_free_path_1e-16_ohm_m2": 29.7, "lowest_plasma_frequency_eV": 2.73, "highest_plasma_frequency_eV": 3.12, "resistivity_times_mean_free_path_along_best_axis_1e-16_ohm_m2": 27.4, "resistivity_times_mean_free_path_along_worst_axis_1e-16_ohm_m2": 35.7}, "structure": {"cell": {"a": 7.896, "c": 3.949}, "sites": [["La", "4g", 0.1792, 0.6792, 0], ["Pd", "4h", 0.3779, 0.8779, 0.5], ["Te", "2b", 0, 0, 0.5]], "relaxed_in": "r²SCAN+rVV10", "starting_structure": "a calculated one from the Alexandria database"}, "ground_state": {"method": "r²SCAN+rVV10", "program": "dft", "energy_above_hull_meV_per_atom": 99, "magnetic_order": "none"}, "notes_on_the_results": {"notes": ["The plasma frequency is 3.12 eV in the ab plane and 2.73 along c, with a root mean square of 3.00. On their own k-mesh, these sums have 0.31 states per eV and atom at the Fermi level.", "The resistivity times λ is 27.4 × 10⁻¹⁶ Ω m² in the ab plane and 35.7 along c, with a harmonic mean of 29.7."]}, "run_times": {"this_property": ["r²SCAN+rVV10 single point with band energies, 7 runs (10 atoms, 180 k-points): from 9 s (bands at 225 k-points) to 32 s (bands at 320 k-points) on 16 vCPUs, summing to 2.2 min.", "BoltzTraP2, band interpolation and Boltzmann transport, 4 runs (10 atoms, 6 bands): from 3 s (96 irreducible k-points) to 5 s (42 irreducible k-points) on 4 vCPUs (AMD EPYC), summing to 16 s.", "Together these used 37 vCPU-minutes."]}}